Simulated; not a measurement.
{"formula": "CaGeSi", "space_group": "P2/m", "property": "Bader charges", "method": {"name": "r²SCAN, with Bader's analysis of the density", "program": "our DFT code", "known_error": "In our tests on over 100 crystals, our DFT code's and VASP's mean charges of an element differed by 0.01 e in the median, and by about 0.3 e at most, in perchlorates, where our DFT code's match a calculation with all the electrons."}, "notes": ["A Bader charge is not an oxidation state: in a salt it's usually smaller, and in an alloy it also counts how the atoms share the space.", "Our own script averages the atoms' charges, and gives any maximum of the density on a bond between two like atoms of a non-metal or metalloid to those atoms.", "Electrons between the atoms, as in an electride, count as an atom's unless the density has a maximum there."], "caution": "The crystal's structure or ground state is in some doubt; see the notes after the results.", "values": {"mean_charges_e": {"Ca": 1.37, "Ge": -0.79, "Si": -0.57}, "mean_basin_volumes_Å3": {"Ca": 14.8, "Ge": 28.1, "Si": 26.5}}, "structure": {"cell": {"a": 5.721, "b": 3.903, "c": 6.756, "beta": 113.14}, "sites": [["Ca", "1a", 0, 0, 0], ["Ca", "1f", 0, 0.5, 0.5], ["Ge", "2m", 0.3999, 0, 0.7954], ["Si", "2n", 0.4048, 0.5, 0.306]], "relaxed_in": "r²SCAN", "starting_structure": "a calculated one from the Alexandria database"}, "ground_state": {"method": "r²SCAN", "program": "our DFT code", "energy_above_hull_meV_per_atom": 16, "magnetic_order": "none"}, "notes_on_the_results": {"notes": ["The remaining notes are on the crystal's structure and ground state.", "Another structure of this formula, one from OQMD in space group R-3m, lies 7 meV per atom below the crystal."]}, "run_times": {"this_property": ["Our DFT code, r²SCAN single point with Bader charges (6 atoms, 630 k-points): 36 s on 4 vCPUs (Intel Xeon)."]}}